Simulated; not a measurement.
{"formula": "Sc6CuIn2", "space_group": "P-62m", "property": "magnetic moments under pressure", "method": {"name": "r²SCAN, from cells of slightly less and more volume with the shape and atoms relaxed, at 0 K", "program": "dft", "known_error": "In our tests of r²SCAN on three strongly magnetic metals, the net moment's fall with pressure was within 12% of the measured one in two of them, but three times too small in YFe₂, and in 29 crystals whose d ln m/d ln V was 1 or more, another meta-GGA found no magnetic order in half, and typically differed by a factor of two in the rest."}, "notes": ["The remaining notes are on the crystal's structure and ground state.", "r²SCAN can give a metal moments that are too large, or that the real one lacks, and can choose the wrong order."], "values": {"log_moment_slope_with_log_volume": -0.15, "hydrostatic_bulk_modulus_GPa": 70.7}, "structure": {"cell": {"a": 8.145, "c": 3.518}, "sites": [["Sc", "3f", 0.3943, 0, 0], ["Sc", "3g", 0.7537, 0, 0.5], ["Cu", "1a", 0, 0, 0], ["In", "2d", "1/3", "2/3", 0.5]], "relaxed_in": "r²SCAN", "starting_structure": "a calculated one from the Alexandria database"}, "ground_state": {"method": "r²SCAN", "program": "dft", "energy_above_hull_meV_per_atom": 20, "magnetic_order": "ferromagnetic"}, "notes_on_the_results": {"notes": ["With 2% less and more volume (steps of 0.02 in ln V), and the shape and atoms relaxed, in the same magnetic order, the pressure changes by +1.47 and −1.36 GPa, which is a bulk modulus of 70.7 GPa. Each 1% of volume changes a by 0.30% and c by 0.41%.", "The integral of the spin density's size, which is 0.51 μB per atom, changes by +0.27% when squeezed and by −0.32% when stretched, so d ln m/d ln V is −0.15. The net moment changes by +0.021 and −0.025 μB per formula unit."]}, "run_times": {"this_property": ["r²SCAN relaxation in a fixed cell, 7 runs (9 atoms, 504 k-points, spin-polarised): from 21 s (1 step) to 1.9 min (3 steps) on 16 vCPUs, summing to 6.7 min."]}}